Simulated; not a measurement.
{"title": "HF breaking the Si–O back bond of (*O)₃SiF, with H₂O as the proton's relay, on α-cristobalite SiO₂(101) with 4.9 single silanols per nm² (strained by -2%)", "sort": "cleavage of a back bond", "process": "chemical etching, by neutral molecules or atoms in a vacuum, with no ions, light or solvent", "equation": "(*O)₃SiF + HF(g) + H₂O(g) → (*O)₂SiF₂ + *OH + H₂O(g)", "notation": "A star marks an atom that is bound to the rest of the solid, a dot a dangling bond, and (g) one molecule or atom in the gas.", "surface": "α-cristobalite SiO₂(101) with 4.9 single silanols per nm². The slab was compressed by 2% along both directions of its plane, and its held atoms kept their heights. On the reacting Si atom, F took the place of OH.", "molecules": ["HF, hydrogen fluoride", "H₂O, water"], "series": [{"series": "A molecule breaks one of a surface atom's bonds (the etchant: HF; the surface: α-cristobalite SiO₂(101) with 4.9 single silanols per nm²; the site: 1; the bond: to *O (a back bond); the atom's end groups: F; the atom's bonds to the solid: 3; the strain, in %: -2)", "what_changes": "the proton's relay", "here": "H₂O"}, {"series": "A molecule breaks one of a surface atom's bonds (the etchant: HF; the proton's relay: H₂O; the surface: α-cristobalite SiO₂(101) with 4.9 single silanols per nm²; the site: 1; the bond: to *O (a back bond); the atom's end groups: F; the atom's bonds to the solid: 3)", "what_changes": "the strain, in %", "here": "-2"}], "method": {"slab": "The slab was cut from the bulk crystal, with two sheets of tetrahedra. Its lowest layers are held at the bulk's places, and their cut bonds are capped with H. Its top was annealed with the learned potential PET-MAD-S 1.6, and r²SCAN+rVV10 then chose among several forms. For this record DFT relaxed all but the 40 held atoms of the slab's 111 (Si₃₂H₁₅O₆₃F), in a periodic cell of 12.60 by 12.60 Å at 99° (1.57 nm²) that is 25 Å high. The cell's sides and the held atoms' places were set beforehand, with our DFT code, another plane-wave PAW code.", "dft": "Plane-wave PAW DFT in VASP 6.6.1, with a cutoff of 500 eV, the Γ point alone, Gaussian smearing of 0.01 eV and a dipole correction. Each gas is one molecule in a box, at the same cutoff. The PAW datasets are VASP's F_GW_new, H_GW, O_GW_new and Si, whose projectors are applied in real space on slabs. Structures were converged on r²SCAN+rVV10's own forces, to 0.03 eV/Å unless a doubt says otherwise, by our optimiser, in which a learned potential only chooses the next point. Each energy is then a single point from a fresh start, with its total moment held at a whole number. Where a closed shell on a slab had orbitals that polarise easily, or a narrow gap, a start with opposed moments was tried too, and a triplet if that won, if the gap was narrow or, in r²SCAN+rVV10, if one atom had filled and empty levels close together. A molecule with a small gap was tried at other total moments. Other methods began from r²SCAN+rVV10's moments, and on a slab kept an open shell's total. The lowest state is given, and that search can miss a lower one. The values in HSE06-D3(BJ), rev-vdW-DF2 and RPBE are such single points on r²SCAN+rVV10's structures, and not those methods' own minima or saddles. RPBE has no dispersion term, so can put a state that dispersion binds, as it does a large adsorbed molecule, far too high. Short launches in RPBE start each run, seed its spins, and print the charges of r²SCAN+rVV10's orbitals, which they then hold still. Their energies and forces, of which VASP can warn, aren't used. HSE06's exact exchange is on VASP's coarser grid (PRECFOCK = Fast), which by an estimate puts about 1% of such cases off by 0.02 to 0.05 eV, or over 10% of a small value.", "search": "Paths were searched with the potential PET-MAD (PET-MAD-S 1.6, learned from r²SCAN without spin), with D3(BJ) added. From 3 choices of reacting atoms it relaxed 238 poses with the bonds half made, tried to climb from 34 of them to saddles, and drove the bonds from 16 other starts, and found 12 paths, repeats included. 6 of the lowest paths were then tried in DFT. The record gives one that runs downhill from the gas if there is one, and otherwise the lowest, preferring those without side reactions. Each saddle has a negative curvature in DFT, and was followed down on both sides. A lower path, or another reaction altogether, may exist. Any barrier between the gas and the path's start wasn't searched for in DFT. Beside those counts, a second search from 40 new starts, with another learned potential, offered DFT two further paths. The lowest product was also sought by a second search, from new starts. Adsorbed forms were then sought again, by 236 relaxations on PET-MAD, this time also keeping those in which a proton passes to a base. DFT relaxed none of the new forms.", "clusters": "A value “on a cluster” is the slab's in HSE06-D3(BJ), plus the named method's less HSE06-D3(BJ)'s on H8F2O4Si2, which is cut from each structure around the reacting atoms, with H on its 5 cut bonds. A gas is its own cluster. Those runs are PySCF's, all-electron and scalar-relativistic (X2C), with density fitting and no counterpoise correction. The functionals are in x2c-TZVPPall with added diffuse functions, and the VV10 and rVV10 terms are evaluated on densities that were converged without them. CCSD(T) is on restricted Hartree–Fock orbitals in x2c-TZVPPall, with a frozen core, and without the empty natural orbitals that MP2 and HSE06 hardly fill. MP2 adds those orbitals and the step to x2c-QZVPPall with diffuse functions, without extrapolating. Whatever the cluster leaves out, such as most of a molecule's binding by dispersion, stays the hybrid's. As a test of the cut, the change from r²SCAN+rVV10 to HSE06-D3(BJ) in the barrier differs by 0.03 eV between cluster and slab, or 2% of that value. In six steps of deposition, ωB97M-V's values on a cluster lay a mean 0.07 eV (6%) from its values on the whole slab in our DFT code, mostly binding more, and 0.19 eV (25%) for one adsorption.", "zero_point_terms": "They are harmonic, from the vibrations of 11 atoms at and around the reacting bonds, with all the others held. DFT's are from central differences of 0.03 Å, which soften the turning of an X–H, so that a free H₂'s or HF's reads up to about 200i cm⁻¹. "}, "known_errors": ["Where 17 saddles from the same search were set against experiments, mostly for small molecules on silicon and metals, r²SCAN+rVV10's energy from the gas was off by 0.38 eV on average (70% of their mean size), and too low in 16. Against seven measured activation energies of eliminations from silanes, halodisilanes and germanes in the gas, r²SCAN+rVV10 with zero-point terms was off by 0.18 eV on average (8%), and missed our mark on the changes between like reactions (0.28 eV off, or about 100% of their mean size). On those molecules ωB97M-V (7%) and CCSD(T) (5%) met our marks. The highest step of one atom's removal didn't predict the measured activation energies of eight whole etches of Si and SiO₂, and missed our mark. Three of those, all by halogens or their atoms, had a stage for which no path to a stable product was found, and the other five were off by 0.8 eV on average (about 80%). These checks, and any counts of repeated searches, are from calculations in our DFT code, another code. The quickest 26 of 28 steps that were searched afresh in both codes had the same sort of outcome, though in one a search found only a part of the path. Their r²SCAN+rVV10 barriers and other energies differed by a mean 0.018 eV (under 2%), and by at most 0.05 eV but for two reaction energies (0.13 and 0.28 eV), whose searches probably found different products. The other 2 weren't compared.", "In a random 44 steps with a whole barrier, a harder search from another seed moved that by a mean 0.04 eV (3%), and lowered no highest saddle by over 0.05 eV, but in two it found only a barrier 0.3 or 0.5 eV (5 or 48%) higher. Of eight with a partial or stray path, it lowered one by 1.05 eV (75% of those barriers' mean). Of 11 with no barrier, it gave a saddle in one. ", "Energies are electronic ones, extrapolated to no smearing, with no zero-point, thermal or entropy terms and no spin–orbit coupling. They hold for this slab and coverage, and the slab's size wasn't varied for this case.", "A lower adsorbed form may still lie nearby. "], "reacting_bonds": {"mechanism_searched": "The reacting Si atom gains F, and the O atom from which it parts gains H. The proton goes by way of H₂O, which takes it and gives up one of its own.", "site_and_mechanism": "by a relay", "bonds_to_form": ["Si81–F112", "O114–H113", "O78–H115"], "bonds_to_break": ["F112–H113", "O114–H115", "Si81–O78"]}, "outcome": "Two saddles were found on the path. The step's largest rise is from the adsorbed complex to the products apart.", "values": [{"quantity": "barrier", "definition": "The energy of saddle 1 less that of the adsorbed complex. It's the path's largest rise from a minimum to a later saddle. The path itself starts 0.27 eV above the latter, and no barrier between those two was calculated.", "eV": {"r²SCAN+rVV10": 1.3, "CCSD(T) on a cluster": 1.53, "HSE06-D3(BJ)": 1.47, "rev-vdW-DF2": 1.33, "RPBE": 1.72, "ωB97M-V on a cluster": 1.41}, "agreement": "The slab's 3 methods with dispersion span 0.17 eV, or 13% of r²SCAN+rVV10's value.", "zero_point_term_to_add_eV": {"r²SCAN+rVV10": -0.04}}, {"quantity": "saddle's energy from the gas", "definition": "The energy of saddle 1 less that of the reactants apart. It's negative where the saddle lies below the gas's level.", "eV": {"r²SCAN+rVV10": -0.05, "CCSD(T) on a cluster": 0.38, "HSE06-D3(BJ)": 0.21, "rev-vdW-DF2": 0.07, "RPBE": 1.01, "ωB97M-V on a cluster": 0.22}, "agreement": "The slab's 3 methods with dispersion disagree on the sign, and span 0.26 eV. RPBE, without dispersion, has the opposite sign to r²SCAN+rVV10. CCSD(T) on a cluster has the opposite sign to r²SCAN+rVV10. ωB97M-V on a cluster has the opposite sign to r²SCAN+rVV10.", "zero_point_term_to_add_eV": {"r²SCAN+rVV10": 0.15}}, {"quantity": "reverse barrier", "definition": "The energy of saddle 1 less that of the path's end. It's the largest such rise on the way back from the path's end.", "eV": {"r²SCAN+rVV10": 0.46, "CCSD(T) on a cluster": 0.71, "HSE06-D3(BJ)": 0.56, "rev-vdW-DF2": 0.42, "RPBE": 0.78, "ωB97M-V on a cluster": 0.62}, "agreement": "The slab's 3 methods with dispersion span 0.14 eV, or 30% of r²SCAN+rVV10's value.", "zero_point_term_to_add_eV": {"r²SCAN+rVV10": -0.07}}, {"quantity": "largest rise", "definition": "Each method's own largest rise from one state to a later one, between the reactants and the products, among the states that it calculated. In r²SCAN+rVV10 it's from the adsorbed complex to the products apart. In r²SCAN+rVV10 its surface after the step lies 0.70 eV above the lowest product found, so a better way to the gas may need up to that much less.", "eV": {"r²SCAN+rVV10": 1.56, "CCSD(T) on a cluster": 1.53, "HSE06-D3(BJ)": 1.6, "rev-vdW-DF2": 1.57, "RPBE": 1.72, "ωB97M-V on a cluster": 1.48}, "agreement": "The slab's 3 methods with dispersion span 0.04 eV, or 3% of r²SCAN+rVV10's value.", "zero_point_term_to_add_eV": {"r²SCAN+rVV10": -0.08}}, {"quantity": "adsorption energy", "definition": "The energy of the adsorbed complex less that of the reactants apart. It's negative where the gas binds, before it reacts. Only places near the reacting sites were searched.", "eV": {"r²SCAN+rVV10": -1.35, "CCSD(T) on a cluster": -1.14, "HSE06-D3(BJ)": -1.26, "rev-vdW-DF2": -1.26, "RPBE": -0.71, "ωB97M-V on a cluster": -1.19}, "agreement": "The slab's 3 methods with dispersion agree on the sign, and span 0.09 eV, or 7% of r²SCAN+rVV10's value. RPBE, without dispersion, has the same sign as r²SCAN+rVV10.", "zero_point_term_to_add_eV": {"r²SCAN+rVV10": 0.18}}, {"quantity": "reaction energy", "definition": "The energy of the products apart less that of the reactants apart. It's negative where the step releases energy. The surface after was relaxed from this path's end, and may not be in its lowest form.", "eV": {"r²SCAN+rVV10": 0.21, "CCSD(T) on a cluster": 0.35, "HSE06-D3(BJ)": 0.34, "rev-vdW-DF2": 0.31, "RPBE": 0.56, "ωB97M-V on a cluster": 0.29}, "agreement": "The slab's 3 methods with dispersion agree on the sign, and span 0.13 eV, or 62% of r²SCAN+rVV10's value. RPBE, without dispersion, has the same sign as r²SCAN+rVV10.", "zero_point_term_to_add_eV": {"r²SCAN+rVV10": 0.1}}, {"quantity": "reaction energy to the lowest product found", "definition": "The same equation's energy, to the lowest product of a separate search over sites and conformers, which a learned potential proposed and DFT relaxed. No path to that product was calculated. This case's series take this value. Its route or site: by a relay. In it O57 is bonded to H115 and Si53; Si81 is bonded to F111, F112, O85 and O78; F112 is bonded to Si81; H115 is bonded to O57.", "eV": {"r²SCAN+rVV10": -0.49, "HSE06-D3(BJ)": -0.32, "rev-vdW-DF2": -0.39, "RPBE": -0.07}, "agreement": "The slab's 3 methods with dispersion agree on the sign, and span 0.17 eV, or 35% of r²SCAN+rVV10's value. RPBE, without dispersion, has the same sign as r²SCAN+rVV10."}, {"quantity": "reaction energy before anything leaves", "definition": "The energy of the path's end less that of the reactants apart.", "eV": {"r²SCAN+rVV10": -0.51, "CCSD(T) on a cluster": -0.33, "HSE06-D3(BJ)": -0.35, "rev-vdW-DF2": -0.35, "RPBE": 0.23, "ωB97M-V on a cluster": -0.4}, "agreement": "The slab's 3 methods with dispersion agree on the sign, and span 0.16 eV, or 31% of r²SCAN+rVV10's value. RPBE, without dispersion, has the opposite sign to r²SCAN+rVV10.", "zero_point_term_to_add_eV": {"r²SCAN+rVV10": 0.22}}, {"quantity": "desorption energy of what leaves", "definition": "The energy of the products apart less that of the path's end. It includes the surface's relaxation afterwards, and no barrier to it was searched for. In r²SCAN+rVV10 its surface after the step lies 0.70 eV above the lowest product found, so a better way to the gas may need up to that much less.", "eV": {"r²SCAN+rVV10": 0.72, "CCSD(T) on a cluster": 0.67, "HSE06-D3(BJ)": 0.69, "rev-vdW-DF2": 0.66, "RPBE": 0.34, "ωB97M-V on a cluster": 0.68}, "agreement": "The slab's 3 methods with dispersion agree on the sign, and span 0.06 eV, or 8% of r²SCAN+rVV10's value. RPBE, without dispersion, has the same sign as r²SCAN+rVV10.", "zero_point_term_to_add_eV": {"r²SCAN+rVV10": -0.12}}], "rate_constants": {"about": "log₁₀ of rates in s⁻¹ over one saddle at one site, by harmonic transition-state theory. Each takes its method's energies, and r²SCAN+rVV10's quantum vibrations of the atoms that the zero-point terms cover, with those under 50 cm⁻¹ raised to that. The spread is that of the methods with dispersion. It isn't the whole error, since tunnelling, other paths, anharmonic motion and the other atoms' entropy are left out. None is given where a barrier is too low for the theory, or from a molecule that the method binds by under 3kT. They haven't been checked against measurements, and aren't rates of growth or etching.", "tables": [{"of": "From the adsorbed complex over saddle 1. The molecule can desorb instead, so this doesn't rank gases by how readily they react. The products lie above this saddle, so the whole step can be far slower.", "rates": [{"celsius": 25, "log10_per_second": {"r²SCAN+rVV10": -9.7, "CCSD(T) on a cluster": -13.5, "HSE06-D3(BJ)": -12.5, "rev-vdW-DF2": -10.1, "RPBE": -16.7, "ωB97M-V on a cluster": -11.5}, "spread_in_decades": 3.8}, {"celsius": 250, "log10_per_second": {"r²SCAN+rVV10": -0.7, "CCSD(T) on a cluster": -2.8, "HSE06-D3(BJ)": -2.3, "rev-vdW-DF2": -0.9, "RPBE": -4.7, "ωB97M-V on a cluster": -1.7}, "spread_in_decades": 2.1}, {"celsius": 600, "log10_per_second": {"r²SCAN+rVV10": 4.1, "CCSD(T) on a cluster": 2.8, "HSE06-D3(BJ)": 3.1, "rev-vdW-DF2": 4.0, "RPBE": 1.7, "ωB97M-V on a cluster": 3.5}, "spread_in_decades": 1.3}]}, {"of": "Backwards from the path's end over saddle 1. The molecule can desorb instead, so this doesn't rank gases by how readily they react.", "rates": [{"celsius": 25, "log10_per_second": {"r²SCAN+rVV10": 5.4, "CCSD(T) on a cluster": 1.0, "HSE06-D3(BJ)": 3.7, "rev-vdW-DF2": 6.0, "RPBE": -0.1, "ωB97M-V on a cluster": 2.7}, "spread_in_decades": 5.0}, {"celsius": 250, "log10_per_second": {"r²SCAN+rVV10": 7.9, "CCSD(T) on a cluster": 5.4, "HSE06-D3(BJ)": 6.9, "rev-vdW-DF2": 8.3, "RPBE": 4.8, "ωB97M-V on a cluster": 6.3}, "spread_in_decades": 2.9}, {"celsius": 600, "log10_per_second": {"r²SCAN+rVV10": 9.2, "CCSD(T) on a cluster": 7.7, "HSE06-D3(BJ)": 8.6, "rev-vdW-DF2": 9.4, "RPBE": null, "ωB97M-V on a cluster": 8.2}, "spread_in_decades": 1.7}]}]}, "states": {"about": "All of these are r²SCAN+rVV10's, unless a key names another method. An atom's number is its place in the cell, and a bonded neighbour is any atom within about 1.3 times the sum of the covalent radii, which at a saddle can be a mere contact. Energies count from the surface before the step, with any arriving gas far away. An imaginary wavenumber is from DFT's curvature along a direction that the optimiser's model gave, so its size is roughly a lower limit. Stiff vibrations are the harmonic ones above 1300 cm⁻¹, of the atoms around the reacting bonds alone. A slab's gap and edges are those of the whole thin slab at its k-points, surface states and underside included, so they aren't the material's own. Where a molecule has no bound empty level, its LUMO is a state of its box. The dipole is the whole cell's, and is positive where its positive end is on top. Bader's charges are from VASP's smooth valence density, in basins that critic2 found, and in tests lay up to 0.23 e from those of our DFT code (about 6% of Si's, and 10% of H's). ", "in_order": [{"state": "the surface before the step", "is": "a minimum", "lengths_Å": {"Si81–O78": 1.61}, "bonded_neighbours_Å": {"O78": "Si81 1.61, Si54 1.62", "Si81": "F111 1.58, O85 1.61, O78 1.61, O57 1.61"}, "bader_charges_e": {"O78": -1.63, "Si81": 3.26}, "gap_eV": {"r²SCAN+rVV10": 6.76, "HSE06-D3(BJ)": 7.83}, "band_edges_from_the_vacuum_eV": {"r²SCAN+rVV10": {"highest_filled": -8.26, "lowest_empty": -1.5}, "HSE06-D3(BJ)": {"highest_filled": -9.21, "lowest_empty": -1.37}}, "dipole_e_Å": -0.09, "angles_deg": {"Si81–O78–Si54": 134}}, {"state": "the first arriving gas", "is": "a molecule of HF", "lengths_Å": {"F112–H113": 0.92}, "stiff_vibrations_per_cm": [4055], "bonded_neighbours_Å": {"F112": "H113 0.92", "H113": "F112 0.92"}, "bader_charges_e": {"F112": -0.77, "H113": 0.77}, "homo_lumo_gap_eV": {"r²SCAN+rVV10": 9.72, "HSE06-D3(BJ)": 10.73}}, {"state": "the second arriving gas", "is": "a molecule of H₂O", "lengths_Å": {"O114–H115": 0.96}, "stiff_vibrations_per_cm": [1629, 3778, 3882], "bonded_neighbours_Å": {"O114": "H115 0.96, H116 0.96", "H115": "O114 0.96"}, "bader_charges_e": {"O114": -1.25, "H115": 0.62}, "homo_lumo_gap_eV": {"r²SCAN+rVV10": 7.19, "HSE06-D3(BJ)": 7.95}}, {"state": "the adsorbed complex", "is": "a minimum off the path, the lowest that was found with the gas whole, which may lie at another site", "energy_eV": -1.35, "lengths_Å": {"O114–H113": 1.37, "F112–H113": 1.03, "O114–H115": 0.97, "F112–H103": 1.64, "H116–O100": 1.75}, "stiff_vibrations_per_cm": [1353, 1655, 2204, 3399, 3720], "bonded_neighbours_Å": {"O100": "H104 0.97, Si76 1.63", "H103": "O99 0.98", "F112": "H113 1.03", "H113": "F112 1.03", "O114": "H115 0.97, H116 0.98", "H115": "O114 0.97", "H116": "O114 0.98"}, "bader_charges_e": {"O100": -1.53, "H103": 0.69, "F112": -0.81, "H113": 0.75, "O114": -1.3, "H115": 0.67, "H116": 0.69, "sum over the atoms from the gas": 0.0}, "gap_eV": {"r²SCAN+rVV10": 6.63, "HSE06-D3(BJ)": 7.71}, "dipole_e_Å": -0.2}, {"state": "the path's start", "is": "a minimum", "energy_eV": -1.09, "lengths_Å": {"Si81–F112": 5.62, "O114–H113": 1.66, "O78–H115": 3.31, "F112–H113": 0.95, "O114–H115": 0.96, "Si81–O78": 1.61}}, {"state": "saddle 1", "is": "a saddle", "energy_eV": -0.05, "lengths_Å": {"Si81–F112": 1.72, "O114–H113": 1.0, "O78–H115": 1.27, "F112–H113": 1.59, "O114–H115": 1.17, "Si81–O78": 1.73}, "angles_deg": {"H113–F112–Si81": 111, "O78–Si81–F112": 88, "F112–H113–O114": 134, "H115–O114–H113": 92, "O114–H115–O78": 166, "Si81–O78–H115": 104}, "imaginary_wavenumber_per_cm": 261, "stiff_vibrations_per_cm": [1519, 1569, 1777, 3000, 3196], "bonded_neighbours_Å": {"O78": "Si54 1.67, Si81 1.73", "Si81": "O85 1.63, O57 1.70, O78 1.73, F111 1.65, F112 1.72", "F112": "Si81 1.72", "H113": "O114 1.00", "O114": "H113 1.00, H116 1.01, H115 1.17", "H115": "O114 1.17"}, "bader_charges_e": {"O78": -1.56, "Si81": 3.28, "F112": -0.84, "H113": 0.72, "O114": -1.35, "H115": 0.65}, "gap_eV": {"r²SCAN+rVV10": 6.18, "HSE06-D3(BJ)": 7.17}, "dipole_e_Å": 0.13}, {"state": "intermediate 1", "is": "a minimum", "energy_eV": -0.11, "lengths_Å": {"Si81–F112": 1.68, "O114–H113": 0.97, "O78–H115": 1.03, "F112–H113": 1.79, "O114–H115": 1.57, "Si81–O78": 1.8}}, {"state": "saddle 2", "is": "a saddle", "energy_eV": -0.06, "lengths_Å": {"Si81–F112": 1.68, "O114–H113": 0.97, "O78–H115": 0.98, "F112–H113": 1.83, "O114–H115": 2.2, "Si81–O78": 1.84}, "angles_deg": {"H113–F112–Si81": 125, "O78–Si81–F112": 81, "F112–H113–O114": 136, "H115–O114–H113": 76, "O114–H115–O78": 135, "Si81–O78–H115": 104}, "stiff_vibrations_per_cm": [1628, 3488, 3531, 3709], "bonded_neighbours_Å": {"O78": "H115 0.98, Si54 1.71, Si81 1.84", "Si81": "O85 1.62, O57 1.69, O78 1.84, F111 1.63, F112 1.68", "F112": "Si81 1.68", "H113": "O114 0.97", "O114": "H113 0.97, H116 0.98", "H115": "O78 0.98"}, "bader_charges_e": {"O78": -1.51, "Si81": 3.28, "F112": -0.85, "H113": 0.69, "O114": -1.36, "H115": 0.68}, "gap_eV": {"r²SCAN+rVV10": 6.38, "HSE06-D3(BJ)": 7.47}, "dipole_e_Å": -0.18}, {"state": "the path's end", "is": "a minimum", "energy_eV": -0.51, "lengths_Å": {"Si81–F112": 1.58, "O114–H113": 0.96, "O78–H115": 0.97, "F112–H113": 2.1, "O114–H115": 4.4, "Si81–O78": 2.63}, "stiff_vibrations_per_cm": [1656, 3547, 3658, 3819], "bonded_neighbours_Å": {"O78": "H115 0.97, Si54 1.62", "Si81": "F112 1.58, F111 1.59, O85 1.60, O57 1.62", "F112": "Si81 1.58", "H113": "O114 0.96", "O114": "H113 0.96, H116 0.98", "H115": "O78 0.97"}, "bader_charges_e": {"O78": -1.5, "Si81": 3.27, "F112": -0.85, "H113": 0.68, "O114": -1.35, "H115": 0.69}, "gap_eV": {"r²SCAN+rVV10": 6.53, "HSE06-D3(BJ)": 7.61}, "dipole_e_Å": -0.21}, {"state": "the surface after the step", "is": "a minimum", "lengths_Å": {"Si81–F112": 1.58, "O78–H115": 0.97, "Si81–O78": 2.61}, "stiff_vibrations_per_cm": [3665], "bonded_neighbours_Å": {"O78": "H115 0.97, Si54 1.62", "Si81": "F112 1.58, F111 1.59, O85 1.61, O57 1.62", "F112": "Si81 1.58", "H115": "O78 0.97"}, "bader_charges_e": {"O78": -1.51, "Si81": 3.27, "F112": -0.84, "H115": 0.71}, "gap_eV": {"r²SCAN+rVV10": 6.5, "HSE06-D3(BJ)": 7.57}, "band_edges_from_the_vacuum_eV": {"r²SCAN+rVV10": {"highest_filled": -8.08, "lowest_empty": -1.58}, "HSE06-D3(BJ)": {"highest_filled": -9.04, "lowest_empty": -1.46}}, "dipole_e_Å": -0.12}, {"state": "the leaving gas", "is": "a molecule of H₂O", "lengths_Å": {"O114–H113": 0.96}, "stiff_vibrations_per_cm": [1637, 3783, 3887], "bonded_neighbours_Å": {"H113": "O114 0.96", "O114": "H113 0.96, H116 0.96"}, "bader_charges_e": {"H113": 0.63, "O114": -1.24}, "homo_lumo_gap_eV": {"r²SCAN+rVV10": 7.19, "HSE06-D3(BJ)": 7.95}}]}, "structures": {"about": "Positions in Å of the reacting groups and the atoms that hold them, with the vacuum along +z. The minima and saddles are r²SCAN+rVV10's. The slab is periodic in its plane, so two bonded atoms may be printed a cell apart.", "the path's start": "Si54 4.49 0.40 11.30; O57 7.09 -1.54 11.64; O78 5.65 0.48 12.44; Si81 6.98 -0.37 12.74; O85 8.27 0.56 12.87; F111 6.76 -1.04 14.17; F112 2.94 -1.54 16.47; H113 3.53 -0.79 16.36; O114 4.47 0.29 15.52; H115 5.40 0.38 15.74; H116 4.43 -0.28 14.72", "saddle 1": "Si54 4.54 0.36 11.37; O57 7.15 -1.34 11.60; O78 5.64 0.36 12.61; Si81 7.09 -0.48 13.06; O85 8.46 0.37 12.86; F111 6.76 -1.88 13.89; F112 6.95 0.25 14.62; H113 5.45 0.15 15.17; O114 4.55 0.32 14.77; H115 5.00 0.47 13.70; H116 4.04 -0.55 14.65", "saddle 2": "Si54 4.52 0.36 11.35; O57 7.13 -1.40 11.69; O78 5.75 0.42 12.53; Si81 7.22 -0.52 13.13; O85 8.58 0.31 12.87; F111 7.14 -1.87 14.04; F112 6.88 0.35 14.52; H113 5.27 0.35 15.40; O114 4.35 0.46 15.15; H115 5.47 0.93 13.32; H116 4.02 -0.39 14.81", "the path's end": "Si54 4.65 0.53 11.37; O57 7.30 -1.66 12.04; O78 5.93 0.90 12.28; Si81 7.64 -0.79 13.36; O85 8.46 0.54 13.00; F111 8.50 -1.62 14.39; F112 6.34 -0.60 14.25; H113 5.04 0.44 15.53; O114 4.08 0.37 15.59; H115 6.42 1.72 12.12; H116 3.86 -0.42 15.06"}, "run_times": ["search for the lowest product with the learned potential PET-MAD and D3(BJ), 2 runs (113 to 116 atoms): 460 to 722 s each on 16 vCPUs (AMD EPYC).", "search for the step's paths with the learned potential PET-MAD and D3(BJ) (116 atoms): 6,361 s on 16 vCPUs (AMD EPYC).", "starts for a second search with the learned potential PET-MAD and D3(BJ) (116 atoms): 481 s on 8 vCPUs (AMD EPYC).", "searches for saddles and their ends with a learned potential, and not DFT (116 atoms): 101 s on one shared H100.", "single points on a second search's paths with the learned potential PET-MAD and D3(BJ) (116 atoms): 231 s on 4 vCPUs (Intel Xeon).", "first guesses at the step's saddles with the learned potential PET-MAD and D3(BJ) (113 atoms): 351 s on 16 vCPUs (AMD EPYC).", "relaxations with a learned potential, and not DFT (113 atoms): 51 s on one shared H100.", "checks of the proposed structures with the learned potential PET-MAD and D3(BJ) (113 atoms): 29 s on 8 vCPUs (AMD EPYC).", "search for adsorbed complexes with the learned potential PET-MAD and D3(BJ), 2 runs (116 atoms): 667 to 1,020 s each on 16 vCPUs (AMD EPYC, Intel Xeon).", "single points of a molecule or a capped cluster in HSE06-D3(BJ), ωB97M-V, r²SCAN+rVV10, in a triple-zeta basis, in PySCF, 9 runs (2 to 16 atoms): 10 to 128 s each on 8 vCPUs (AMD EPYC).", "CCSD(T) of a molecule or a capped cluster in a triple-zeta basis, with MP2 in a quadruple-zeta one, in PySCF, 4 runs (2 to 11 atoms): 6 to 95 s each on 8 vCPUs (AMD EPYC).", "CCSD(T) of a molecule or a capped cluster in a triple-zeta basis, with MP2 in a quadruple-zeta one, in PySCF, 5 runs (13 to 16 atoms): 133 to 674 s each on 16 vCPUs (AMD EPYC, Intel Xeon)."]}